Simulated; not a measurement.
{"molecule": "Se(OH)(OiPr)", "what": "The cross section and rate for the ionisation of hydroxo(isopropoxo)selenium by electrons, with its polarisability, in the gas", "formula": "C3H8O2Se", "ligands": {"OH": "hydroxo", "OiPr": "isopropoxo"}, "about": "Each species is calculated as one molecule in vacuum, in its lowest form found. Molecules are chosen to fill series, and some have never been made.", "series": ["The ions of M(OH)(OiPr), in the gas", "The ions of Se(OiPr)X, in the gas", "The ions of Se(OH)X, in the gas", "The ions of Se(OH)₂₋ₙ(OiPr)ₙ, in the gas"], "method": {"structure": "The lowest form found of the neutral, a singlet, from starts that the learned potential OrbMol-v2 proposed. It was relaxed in ωB97X-D3(BJ), in PySCF.", "cross_section": "The binary-encounter-Bethe (BEB) model of Kim and Rudd (Phys. Rev. A 50, 3954), a formula with no fitted constant, on the binding and kinetic energies of Hartree–Fock orbitals from PySCF 2.15.1. Those are in def2-TZVP. The level with the largest share (95%) of the orbital that ωB97X-D3(BJ)'s ion lacks is moved to ωB97M-V's vertical ionisation energy, as is any that lies above that, and the others keep Hartree–Fock's energies, which are often too deep. The rates depend strongly on those levels, so they're rougher than the peak. It's the total over all the ions that a collision gives, but leaves out excitation followed by autoionisation. Orbitals of like energies are listed together. Atoms beyond Ne have that basis uncontracted, and SBKJC core potentials, after Huo and Kim (Chem. Phys. Lett. 319, 576). Ionisation from those cores is left out.", "on_G₀W₀'s_levels": "The same sum, on ωB97X-D3(BJ)'s orbitals in that basis, with their binding energies from PySCF's G₀W₀ (density-fitted, by analytic continuation), and with no level moved. Each estimates a band of the photoelectron spectrum, without spin–orbit coupling, though beyond about 20 eV a real band often breaks up into satellites. Levels that DFT puts deeper than 40 eV only keep DFT's energies, and are marked so. A level's make-up is Löwdin's, in the free atoms' orbitals.", "dipole_and_polarisability": "ωB97M-V without its VV10 term, in PySCF, with all electrons in x2c-TZVPPall and diffuse functions. The polarisability is the electronic part alone, from the dipole in small static fields."}, "checks_against_measurements": ["On 13 measured peak cross sections of main-group molecules (etchants, CO2 and halides of Si, Ga, Ge and Sn), BEB on Hartree–Fock's levels is off by a mean of 1.54 Å² (20.6%), and it misses the limits that were set beforehand (20% in values, 50% in their differences, and 85% of those with the right sign). Its mean signed error is -9.8%, and its largest is 3.71 Å². Its differences between related molecules are 38% off, and 10 of the 11 that are clearly not zero have the right sign. On those 13, BEB on G₀W₀'s levels is off by 22.7%, and misses the limits too. On 7 more (alcohols, oxides of nitrogen and C2H2), which are too few to judge, the two are off by 12.5% and 20.6%, or 16.1% and 19.5% with a rough value for SiMe4.", "The rates, and the cross sections away from the peak, aren't checked.", "On 240 measured photoelectron bands up to 20 eV, of 50 small closed-shell molecules with no metal (matched in order), G₀W₀ is off by a mean of 0.24 eV (1.6%) and at most 1.0 eV, which passes the limit of 3% that was set beforehand. On 58 measured first bands of closed shells, many with heavy atoms, G₀W₀ is off by a mean of 0.15 eV (1.3%) and at most 0.5 eV, which passes the limit of 3% that was set beforehand. Radicals' aren't checked.", "On 16 measured polarisabilities (of hydrides, halides, three metallocenes and OsO4), ωB97M-V is off by a mean of 0.31 Å³ (3.6%), which passes the limit of 6% that was set beforehand, as do its trends. It had no case like this one, so this counts as unchecked."], "vertical_ionisation_energy_eV": {"ωB97M-V": 8.7, "PBE0-D3(BJ)": 8.58, "r²SCAN-D4": 8.47, "B2GP-PLYP-D3(BJ)": 8.63, "CCSD(T)": 8.73}, "Hartree–Fock_orbitals_[binding_eV,kinetic_eV,electrons]": [[9.2, 24.8, 2, "moved to the ionisation energy"], [12.1, 50.8, 2], [12.5, 44.2, 2], [13.8, 40.9, 4], [14.5, 39.9, 2], [14.7, 31.2, 2], [14.9, 35.2, 2], [15.4, 44.0, 2], [16.8, 39.4, 4], [17.7, 36.2, 2], [18.7, 44.3, 2], [21.6, 38.7, 2], [24.3, 31.1, 2], [25.6, 34.9, 2], [28.6, 38.2, 2], [36.5, 71.3, 2], [37.5, 63.4, 2], [305.9, 435.9, 6], [560.1, 794.5, 4]], "BEB_cross_section_Å²": {"10 eV": 0.283, "12 eV": 0.711, "15 eV": 1.76, "20 eV": 4.68, "30 eV": 9.31, "50 eV": 13.4, "70 eV": 14.5, "100 eV": 14.3, "200 eV": 11.6, "500 eV": 6.9, "1000 eV": 4.2}, "its_peak": {"eV": 79, "Å²": 14.6}, "BEB_rate_coefficient_for_Maxwellian_electrons_m³_per_s": {"kT = 2 eV": {"value": 4e-16, "with_the_methods'_highest_and_lowest_ionisation_energies": [3.9e-16, 4.5e-16]}, "kT = 3 eV": {"value": 2.8e-15, "with_the_methods'_highest_and_lowest_ionisation_energies": [2.8e-15, 3.1e-15]}, "kT = 5 eV": {"value": 1.8e-14, "with_the_methods'_highest_and_lowest_ionisation_energies": [1.8e-14, 1.8e-14]}, "kT = 10 eV": {"value": 9.4e-14, "with_the_methods'_highest_and_lowest_ionisation_energies": [9.4e-14, 9.6e-14]}}, "on_G₀W₀'s_levels": {"G₀W₀_levels_[binding_eV,kinetic_eV,electrons,make-up]": [[8.8, 27.5, 2, "83% Se 4p"], [10.8, 57.4, 2, "67% O 2p"], [11.4, 51.3, 2, "56% O 2p"], [12.4, 46.7, 2, "48% O 2p, 27% C 2p"], [12.9, 34.9, 2, "56% C 2p, 29% H 1s"], [13.4, 39.7, 2, "37% C 2p, 30% O 2p"], [13.9, 34.8, 4, "46% C 2p, 28% H 1s"], [13.9, 42.4, 2, "50% O 2p"], [15.2, 40.1, 2, "37% C 2p, 35% O 2p"], [15.5, 34.7, 2, "50% C 2p, 21% O 2p"], [16.2, 36.0, 2, "34% C 2p, 27% O 2p"], [17.2, 42.1, 2, "47% O 2p, 23% C 2p"], [19.5, 39.9, 2, "26% H 1s, 24% C 2s"], [21.9, 34.0, 2, "41% Se 4s"], [22.7, 35.3, 2, "40% C 2s, 27% H 1s"], [25.0, 38.5, 2, "51% C 2s"], [31.0, 71.5, 2, "71% O 2s"], [31.8, 61.5, 2, "62% O 2s"], [279.9, 435.5, 6, "99% C 1s", "DFT's"], [523.6, 793.9, 4, "100% O 1s", "DFT's"]], "BEB_cross_section_Å²": {"10 eV": 0.247, "12 eV": 0.783, "15 eV": 2.3, "20 eV": 5.81, "30 eV": 11.0, "50 eV": 15.4, "70 eV": 16.5, "100 eV": 16.1, "200 eV": 12.9, "500 eV": 7.64, "1000 eV": 4.64}, "its_peak": {"eV": 76, "Å²": 16.5}, "BEB_rate_coefficient_for_Maxwellian_electrons_m³_per_s": {"kT = 2 eV": 4.5e-16, "kT = 3 eV": 3.4e-15, "kT = 5 eV": 2.1e-14, "kT = 10 eV": 1.1e-13}, "agreement": "Its first level, at 8.77 eV, is 1% above ωB97M-V's vertical ionisation energy. Its peak is 13% above that on Hartree–Fock's levels, and its rate at kT = 3 eV is 19% above theirs."}, "in_ωB97M-V": {"dipole_moment_D": 0.57, "mean_polarisability_Å³": 11.3}, "atoms_in_ωB97X-D3(BJ)_Å": "Se 0.000 0.000 0.000; O -0.373 1.708 -0.364; H -0.887 2.058 0.377; C -0.944 -2.206 -2.355; C -1.701 -0.964 -1.911; C -3.201 -1.066 -2.138; O -1.523 -0.751 -0.488; H -1.067 -2.368 -3.437; H 0.132 -2.101 -2.148; H -1.322 -3.093 -1.822; H -1.310 -0.077 -2.440; H -3.706 -0.151 -1.796; H -3.417 -1.209 -3.208; H -3.614 -1.921 -1.581", "run_times": ["ωB97X-D3(BJ) relaxations of a neutral species, with its vibrations, and its single points in four functionals and with spin–orbit coupling, and its ions at that structure, its Hartree–Fock orbitals and its dipole in small fields, in PySCF (14 atoms): 1,175 s on 8 vCPUs (Intel Xeon).", "ωB97X-D3(BJ) single points of a neutral and its cation, with the neutral's Hartree–Fock orbitals and G0W0 levels, in PySCF (14 atoms): 81 s on 4 vCPUs (Intel Xeon)."]}